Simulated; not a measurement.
{"formula": "BaGaB4O8(OH)·H2O", "space_group": "C2/c", "property": "electric field gradients and quadrupole couplings", "method": {"name": "r²SCAN", "program": "dft", "known_error": "In our tests on 74 crystals, 83 quadrupole couplings of various elements lay typically 10% from the measured ones, and within 25% four times in five, though small ones can be far off."}, "notes": ["The gradients are for atoms at rest. Vzz is the tensor's principal value of largest size. A coupling is the size of eQVzz/h, for the isotope's tabulated quadrupole moment Q (Stone, IAEA, INDC(NDS)-0833, 2021). A site's number counts its element's sites in the structure's order.", "Our tests had no ²H. Where water or a CH₃, NH₃ or NH₄ group turns, a measured coupling is an average, and can be far smaller.", "The remaining notes are on the crystal's structure and ground state.", "The gap in r²SCAN is typically 20 to 30% too narrow, by our tests."], "caution": "Some of these results are doubtful; see the notes after them.", "structure": {"cell": {"a": 12.432, "b": 7.144, "c": 19.398, "beta": 107.2}, "sites": [["Ba", "8f", 0.2059, 0.1757, 0.1023], ["Ga", "8f", 0.1457, 0.1819, 0.4413], ["H", "8f", 0.0426, 0.2039, 0.202], ["H", "8f", 0.0993, 0.0817, 0.7942], ["H", "8f", 0.1528, 0.1923, 0.7424], ["B", "8f", 0.0105, 0.4881, 0.0781], ["B", "8f", 0.0526, 0.1916, 0.928], ["B", "8f", 0.153, 0.2556, 0.6033], ["B", "8f", 0.1657, 0.2292, 0.2949], ["O", "8f", 0.0122, 0.3056, 0.4378], ["O", "8f", 0.0549, 0.1293, 0.5903], ["O", "8f", 0.0764, 0.3833, 0.928], ["O", "8f", 0.101, 0.1706, 0.3358], ["O", "8f", 0.1198, 0.4531, 0.5972], ["O", "8f", 0.1243, 0.2292, 0.2203], ["O", "8f", 0.129, 0.2026, 0.7862], ["O", "8f", 0.1446, 0.0799, 0.9505], ["O", "8f", 0.2131, 0.2074, 0.551], ["O", "8f", 0.2247, 0.2109, 0.6769]], "relaxed_in": "r²SCAN", "starting_structure": "a calculated one from the Materials Project"}, "values": {"sites": {"Ba": {"Vzz_1e21_V_per_m2": 9.84, "asymmetry": 0.6, "isotope": "137Ba", "quadrupole_coupling_size_MHz": 56.1, "highest_NQR_line_MHz": 29.7}, "Ga": {"Vzz_1e21_V_per_m2": -2.16, "asymmetry": 0.48, "Vzz_axis": "at 20° to its shortest bond (to O)", "isotope": "69Ga", "quadrupole_coupling_size_MHz": 8.91, "highest_NQR_line_MHz": 4.63}, "H1": {"Vzz_1e21_V_per_m2": 3.04, "asymmetry": 0.1, "isotope": "2H", "quadrupole_coupling_size_MHz": 0.21, "highest_NQR_line_MHz": 0.163}, "H2": {"Vzz_1e21_V_per_m2": 3.92, "asymmetry": 0.12, "isotope": "2H", "quadrupole_coupling_size_MHz": 0.271, "highest_NQR_line_MHz": 0.211}, "H3": {"Vzz_1e21_V_per_m2": 3.36, "asymmetry": 0.13, "isotope": "2H", "quadrupole_coupling_size_MHz": 0.232, "highest_NQR_line_MHz": 0.182}, "B1": {"Vzz_1e21_V_per_m2": 2.49, "asymmetry": 0.34, "isotope": "11B", "quadrupole_coupling_size_MHz": 2.45, "highest_NQR_line_MHz": 1.25}, "B2": {"Vzz_1e21_V_per_m2": 2.51, "asymmetry": 0.31, "isotope": "11B", "quadrupole_coupling_size_MHz": 2.47, "highest_NQR_line_MHz": 1.25}, "B3": {"Vzz_1e21_V_per_m2": -0.26, "asymmetry": 0.96, "isotope": "11B", "quadrupole_coupling_size_MHz": 0.255, "highest_NQR_line_MHz": 0.146}, "B4": {"Vzz_1e21_V_per_m2": 2.56, "asymmetry": 0.1, "isotope": "11B", "quadrupole_coupling_size_MHz": 2.51, "highest_NQR_line_MHz": 1.26}, "O1": {"Vzz_1e21_V_per_m2": 7.32, "asymmetry": 0.38, "isotope": "17O", "quadrupole_coupling_size_MHz": 4.53, "highest_NQR_line_MHz": 1.32}, "O2": {"Vzz_1e21_V_per_m2": 8.25, "asymmetry": 0.17, "isotope": "17O", "quadrupole_coupling_size_MHz": 5.11, "highest_NQR_line_MHz": 1.52}, "O3": {"Vzz_1e21_V_per_m2": 7.61, "asymmetry": 0.43, "isotope": "17O", "quadrupole_coupling_size_MHz": 4.71, "highest_NQR_line_MHz": 1.37}, "O4": {"Vzz_1e21_V_per_m2": 5.52, "asymmetry": 0.22, "isotope": "17O", "quadrupole_coupling_size_MHz": 3.42, "highest_NQR_line_MHz": 1.01}, "O5": {"Vzz_1e21_V_per_m2": 8.48, "asymmetry": 0.23, "isotope": "17O", "quadrupole_coupling_size_MHz": 5.25, "highest_NQR_line_MHz": 1.56}, "O6": {"Vzz_1e21_V_per_m2": 10.1, "asymmetry": 0.45, "isotope": "17O", "quadrupole_coupling_size_MHz": 6.27, "highest_NQR_line_MHz": 1.81}, "O7": {"Vzz_1e21_V_per_m2": -14.1, "asymmetry": 0.83, "isotope": "17O", "quadrupole_coupling_size_MHz": 8.72, "highest_NQR_line_MHz": 2.37}, "O8": {"Vzz_1e21_V_per_m2": 6.64, "asymmetry": 0.23, "isotope": "17O", "quadrupole_coupling_size_MHz": 4.11, "highest_NQR_line_MHz": 1.22}, "O9": {"Vzz_1e21_V_per_m2": -7.25, "asymmetry": 0.66, "isotope": "17O", "quadrupole_coupling_size_MHz": 4.49, "highest_NQR_line_MHz": 1.26}, "O10": {"Vzz_1e21_V_per_m2": 8.28, "asymmetry": 0.34, "isotope": "17O", "quadrupole_coupling_size_MHz": 5.12, "highest_NQR_line_MHz": 1.5}}}, "ground_state": {"method": "r²SCAN", "program": "dft", "energy_above_hull_meV_per_atom": 1, "magnetic_order": "none"}, "notes_on_the_results": {"notes": ["By Löwdin's projections, Ga's p orbital along the axis of Vzz holds 0.40 electrons, and the two across it 0.40 each on average. These counts move charge from anions to cations, so they compare only between sites with like neighbours, and to about 0.03 electron. In our tests an imbalance of under 0.2 electron followed the gradient poorly.", "Where the asymmetry is near 1, Vzz's sign and axis say little."]}, "run_times": {"this_property": ["r²SCAN single point with electric field gradients (76 atoms, 54 k-points): 45 s on 16 vCPUs (AMD EPYC).", "r²SCAN single point (76 atoms, 54 k-points): 50 s on 16 vCPUs (AMD EPYC).", "Together these used 25 vCPU-minutes."]}}